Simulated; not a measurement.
{"formula": "KNaNdTaO5", "space_group": "P4/nmm", "property": "point defect", "of": {"defect": "Ti on Ta's site"}, "method": {"name": "DD-RSH-CAM supercell at one k-point, with the atoms held where r²SCAN left them after a search in PBEsol, and corrected for its size", "program": "VASP 6.6.1, with our DFT code for the band gap and the permittivities, and pydefect 0.10.1 for the correction", "known_error": "Four deep acceptors' levels were 0.4 to 1.2 eV deeper than measured."}, "notes": ["Charges from +3 to −1 were calculated, in a supercell of 72 atoms whose images lie 11.5 Å apart. There, at one mean-value k-point, away from Γ, VASP relaxed 18 defect structures with PBEsol, and then, with r²SCAN, the best at each charge that the defect held. A relaxation stops, often at its first step in the second functional, once it is predicted to gain under 4 meV more in the first or 8 meV in the second, and that gain is counted. One that runs out of steps may have up to 50 meV left. The size correction (after Kumagai and Oba) uses a static permittivity of 11.9 to 12.9 by axis.", "Where Ti has a partly filled d or f shell, its levels are less sure, since its structures and spins come from semilocal functionals, and a hybrid too can misplace such a shell.", "This Ti has no valence electron left to give once the defect's charge is −1, so at +1 the further holes are on the host's atoms. Only the nearest neighbours are listed, so longer bonds may be left out.", "The remaining notes are on the crystal's structure and ground state.", "Nd is calculated as trivalent, with its 4f electrons held in the core, so their moment and levels are left out. Its PAW file is pslibrary's, regenerated with an added f projector that was set by agreement with VASP.", "The gap in r²SCAN is usually too narrow, but the 4f levels that are left out, above all Pr's and Tb's, can really lie inside a wide gap, and make the real one narrower still.", "The ground state's values with spin–orbit coupling are our DFT code's without it, plus the changes that VASP finds in r²SCAN, since our DFT code can't add it with our PAW files that hold 4f electrons in the core."], "caution": "Some of these results are doubtful; see the notes after them.", "structure": {"origin_choice": 2, "cell": {"a": 5.742, "c": 8.246}, "sites": [["K", "2a", 0.75, 0.25, 0], ["Na", "2c", 0.25, 0.25, 0.2409], ["Nd", "2b", 0.75, 0.25, 0.5], ["Ta", "2c", 0.25, 0.25, 0.7431], ["O", "2c", 0.25, 0.25, 0.9664], ["O", "8j", 0.0201, 0.0201, 0.6726]], "relaxed_in": "r²SCAN", "starting_structure": "a calculated one from the Materials Project"}, "values": {"host_band_gap_eV": 6.81, "stable_charges": [1, -1], "transition_levels": [{"charges": "+1/-1", "above_valence_band_eV": 2.52, "below_conduction_band_eV": 4.29}]}, "ground_state": {"method": "r²SCAN", "program": "our DFT code", "energy_above_hull_meV_per_atom": 0, "magnetic_order_without_4f_moments": "none"}, "notes_on_the_results": {"notes": ["VASP then ran DD-RSH-CAM on three of the defect's structures and on the perfect cell, with the atoms held. Those are the states that were stable in r²SCAN or might become so, with any other spin that lay lowest in PBEsol but that neither of the two could hold, and the hybrid hasn't tested any other charge. The valence-band top is the perfect cell's highest level, moved by r²SCAN's step from its k-point to the true top, and the gap of 6.8 eV is DD-RSH-CAM's by our DFT code. These values leave out spin–orbit coupling, which hardly changes the ground state's gap. The 4f electrons of Nd are held in the core, so any band edge, level or trapping that they would bring is left out. DD-RSH-CAM's share of exact exchange falls from 100% at short range to 31% at long range, which is the inverse of the crystal's electronic permittivity, and is half way between at 0.4 Å. Where a band edge is made of d levels whose shell isn't full, DD-RSH-CAM's gap can be far too wide: by 1 to 3 eV in the monoxides from MnO to NiO (Liu et al., 2020, J. Phys.: Condens. Matter 32, 015502). In our tests it is 0.7 eV too wide in TiO₂, whose shell is empty, and in LiCoO₂, whose cobalt has no moment, it is 6.5 eV where HSE06 gives 4.2.", "As the Fermi level rises through the gap, the defect's charge goes from +1 to −1. (+1/−1) lies 2.52 eV above the valence-band top and 4.29 eV below the conduction-band bottom. It takes more than one electron at once (negative U), and there the charge 0 lies 0.14 eV higher.", "Counting from the valence-band top, the study from r²SCAN's energies, in HSE06's gap of 5.0 eV, has (+1/0) at 0.76 eV; (0/−1) at 1.10 eV. That puts (+1/0) 4.21 eV and (0/−1) 3.87 eV below HSE06's conduction-band bottom.", "At a charge of −1, it has 5 O at 1.79 to 1.96 Å, where Ta had 5 O at 1.84 to 1.96 Å. At a charge of +1, it has 5 O at 1.80 to 2.00 Å, where Ta had 5 O at 1.84 to 1.96 Å, and one O atom has moved 1.6 Å off its site, and two O have formed a bond of 1.52 Å.", "At a charge of +1, DD-RSH-CAM leaves a force of 1.0 eV/Å, net of any in the perfect cell, on an atom, so that state might gain up to some tenths of an eV by relaxing."]}, "run_times": {"this_property": ["Our DFT code, r²SCAN DFPT permittivity and Born charges with their ground state (18 atoms, 36 k-points): 67 s on 16 vCPUs (AMD EPYC).", "Our DFT code, RPA@r²SCAN dielectric matrix at one q-point with its ground state (18 atoms, 2 k-points, 1,134 empty bands, 150 eV screening cutoff): 23 s on 16 vCPUs (Intel Xeon).", "Our DFT code, DD-RSH-CAM single point (18 atoms, 32 k-points): 36 s on 16 vCPUs (Intel Xeon).", "Our DFT code, r²SCAN single point (18 atoms, 36 k-points): 5 s on 4 vCPUs (AMD EPYC).", "Our DFT code, HSE06 single point (18 atoms, 32 k-points): 19 s on 16 vCPUs (AMD EPYC).", "Our DFT code, r²SCAN single point with band energies (18 atoms, 64 k-points, bands at 4 k-points): 15 s on 4 vCPUs (Intel Xeon).", "Our DFT code, r²SCAN DFPT Γ-point phonons, permittivity and Born charges with their ground state (18 atoms, 36 k-points): 2.6 min on 16 vCPUs (AMD EPYC).", "pydefect, finite-size charge corrections, 19 runs: 2 to 4 s each on 4 vCPUs, summing to 45 s.", "Its runs, timed or not, include those on the perfect crystal, and the semilocal search for the defect's structures."]}}